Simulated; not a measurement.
{"formula": "Y3N2S", "space_group": "P6_3/mmc", "property": "plasma frequency and Fermi velocity", "method": {"name": "r²SCAN", "program": "The DFT code and BoltzTraP2 26.3.1", "known_error": "In our tests on 28 metals, its plasma frequencies missed the measured ones by 13% in the median and were mostly too high, most of all in the magnets Fe and FeSn, at 1.7 and 2.6 times the measured."}, "notes": ["BoltzTraP2 interpolated the bands from 10494 irreducible k-points. The sums over the Fermi surface are at 300 K, without spin–orbit coupling. The plasma frequency is Drude's, unscreened. All electrons are taken to have one mean free path λ, which isn't calculated. Correlations that make electrons heavier are left out."], "structure": {"cell": {"a": 3.56, "c": 18.309}, "sites": [["Y", "2a", 0, 0, 0], ["Y", "4f", "1/3", "2/3", 0.1462], ["N", "4f", "1/3", "2/3", 0.5796], ["S", "2b", 0, 0, 0.25]], "relaxed_in": "r²SCAN", "starting_structure": "a calculated one from the Open Quantum Materials Database"}, "values": {"plasma_frequency_eV": 3.56, "rms_fermi_velocity_1e5_m_per_s": 6.55, "resistivity_times_mean_free_path_1e-16_ohm_m2": 25.5, "lowest_plasma_frequency_eV": 0.9, "highest_plasma_frequency_eV": 4.32, "resistivity_times_mean_free_path_along_best_axis_1e-16_ohm_m2": 17.4, "resistivity_times_mean_free_path_along_worst_axis_1e-16_ohm_m2": 362}, "ground_state": {"method": "r²SCAN", "program": "dft", "energy_above_hull_meV_per_atom": 8, "magnetic_order": "none"}, "notes_on_the_results": {"notes": ["The plasma frequency is 4.32 eV in the ab plane and 0.90 along c, with a root mean square of 3.56. On their own k-mesh, these sums have 0.19 states per eV and atom at the Fermi level.", "The resistivity times λ is 17.4 × 10⁻¹⁶ Ω m² in the ab plane and 362 along c, with a harmonic mean of 25.5.", "The remaining notes are on the crystal's structure and ground state.", "The crystal lies 8 meV per atom above another structure of this formula, one from OQMD in space group P-3m1."]}, "run_times": {"this_property": ["r²SCAN single point with band energies (12 atoms, 363 k-points, bands at 42 k-points): 19 s on 4 vCPUs (AMD EPYC).", "r²SCAN single point with band energies, 18 runs (12 atoms, 363 k-points): from 8 s (bands at 111 k-points) to 43 s (bands at 1,749 k-points) on 16 vCPUs (AMD EPYC), summing to 6.4 min.", "BoltzTraP2, band interpolation and Boltzmann transport, 5 runs (12 atoms, 3 bands): from 3 s (111 irreducible k-points) to 16 s (1,458 irreducible k-points) on 4 vCPUs (AMD EPYC), summing to 31 s.", "BoltzTraP2, band interpolation and Boltzmann transport, 2 runs (12 atoms, 3 bands): 95 s (3,848 irreducible k-points) and 12 min (10,494 irreducible k-points) on 32 vCPUs (AMD EPYC).", "Together these used 8.9 vCPU-hours."]}}